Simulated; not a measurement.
{"series": "Knocking Zn, kicked with any ligands of its own, off a rearranged form of amorphous InGaZnO₄ with OH, along the normal, after a modification (OH replaced by Cl)", "what_changes": "the coverage, and with it the site", "about": "These values are gathered from the members' own records, and the series may have further members that aren't given here. A pair of members is compared in the methods that have both. The methods disagree on it if two put it in opposite orders, each by more than any stated margin, and it's otherwise too close to tell if one is within that margin. Signs are counted likewise. A percentage is null where the mean size is within the margin. Agreement between methods doesn't show that they're right.", "quantities": [{"quantity": "the least kick that takes it off, in eV", "methods_and_checks": ["Molecular dynamics in r²SCAN in VASP, on few k-points, with each threshold found to within 3%. Where surfaces are compared, each has one site, chosen for its few bonds to the host, and beside a foreign atom if any is. It needn't be the easiest site. A group's atoms all get the same velocity, and the threshold for a recoil of just one of them could be quite different. A sample was searched again in other functionals. Three thresholds in r²SCAN were checked against electron-beam damage. A threshold's largest part is the energy to free an atom, which was checked by 24 elements' cohesive energies, without zero-point or spin–orbit terms. In r²SCAN those are a mean of 0.36 eV (6%) off, and the differences between elements 0.51 eV (25%), of which 94% have the right sign. The three thresholds meet the marks that were set beforehand, and those differences miss theirs, of 20%. Neither check has a surface of this sort, so it's unchecked."], "members": [{"member": "none: Zn from atom 78, with 4 bonds to O", "note": "ZnO(OH) leaves. Its own record lists doubts.", "r²SCAN": 14.6}, {"member": "4 in the cell, or 3.4 per nm²: Zn from atom 80, with 4 bonds to Cl and O", "note": "ZnO leaves. It probably has to squeeze past another atom.", "r²SCAN": 14.2}]}, {"quantity": "the frozen removal energy, in eV", "methods_and_checks": ["In VASP, on few k-points. The energy to take the kicked atoms far away with every atom frozen, theirs and the slab's, as single points on the r²SCAN structure. The slab and the free atoms are each neutral, and each the lowest that a few starting spins led to. The other methods start from r²SCAN's electronic states, and only rVV10 has long-range dispersion. Nothing relaxes, so it's more than a desorption energy. It can't be measured."], "members": [{"member": "none: Zn from atom 78, with 4 bonds to O", "note": "Its own record lists doubts.", "r²SCAN": 8.35, "r²SCAN+rVV10": 8.55, "PBEsol": 8.04, "RPBE": 6.5, "HSE06": 8.38}, {"member": "4 in the cell, or 3.4 per nm²: Zn from atom 80, with 4 bonds to Cl and O", "r²SCAN": 7.68, "r²SCAN+rVV10": 7.89, "PBEsol": 7.44, "RPBE": 5.92, "HSE06": 7.79}], "agreement": {"margin": 0.1, "all methods": {"on_each_member's_sign": {"agree": 2, "disagree": 0}, "on_each_pair's_order": {"agree": 1, "disagree": 0}}, "r²SCAN+rVV10 against r²SCAN": {"on_each_member's_sign": {"agree": 2, "disagree": 0}, "on_each_pair's_order": {"agree": 1, "disagree": 0}, "mean_difference": 0.205, "mean_absolute_difference_as_percent_of_the_mean_size": 2.6, "mean_absolute_difference_in_changes_between_members_as_percent_of_their_mean_size": 1.5}, "PBEsol against r²SCAN": {"on_each_member's_sign": {"agree": 2, "disagree": 0}, "on_each_pair's_order": {"agree": 1, "disagree": 0}, "mean_difference": -0.275, "mean_absolute_difference_as_percent_of_the_mean_size": 3.4, "mean_absolute_difference_in_changes_between_members_as_percent_of_their_mean_size": 10.4}, "RPBE against r²SCAN": {"on_each_member's_sign": {"agree": 2, "disagree": 0}, "on_each_pair's_order": {"agree": 1, "disagree": 0}, "mean_difference": -1.8, "mean_absolute_difference_as_percent_of_the_mean_size": 22.5, "mean_absolute_difference_in_changes_between_members_as_percent_of_their_mean_size": 13.4}, "HSE06 against r²SCAN": {"on_each_member's_sign": {"agree": 2, "disagree": 0}, "on_each_pair's_order": {"agree": 1, "disagree": 0}, "mean_difference": 0.07, "mean_absolute_difference_as_percent_of_the_mean_size": 0.9, "mean_absolute_difference_in_changes_between_members_as_percent_of_their_mean_size": 11.9}}}]}